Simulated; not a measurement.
{"formula": "YMg2Au4In", "space_group": "R-3m", "property": "Bader charges", "method": {"name": "r²SCAN, with Bader's analysis of the density", "program": "our DFT code", "known_error": "In our tests on over 100 crystals, our DFT code's and VASP's mean charges of an element differed by 0.01 e in the median, and by about 0.3 e at most, in perchlorates, where our DFT code's match a calculation with all the electrons."}, "notes": ["Sites are numbered by element in the order of the structure's list, and are given only where an element's atoms differ by 0.05 e or more.", "A Bader charge is not an oxidation state: in a salt it's usually smaller, and in an alloy it also counts how the atoms share the space.", "Our own script averages the atoms' charges, and gives any maximum of the density on a bond between two like atoms of a non-metal or metalloid to those atoms.", "Electrons between the atoms, as in an electride, count as an atom's unless the density has a maximum there.", "The values leave out spin–orbit coupling."], "structure": {"cell": {"a": 4.625, "c": 25.974}, "sites": [["Y", "3a", 0, 0, 0], ["Mg", "6c", 0, 0, 0.2442], ["Au", "6c", 0, 0, 0.1192], ["Au", "6c", 0, 0, 0.3885], ["In", "3b", 0, 0, 0.5]], "relaxed_in": "r²SCAN", "starting_structure": "a calculated one from the Alexandria database"}, "values": {"mean_charges_e": {"Y": 1.83, "Mg": 1.59, "Au": -1.39, "In": 0.56}, "charges_of_unlike_sites_e": {"Au1": -1.28, "Au2": -1.51}, "mean_basin_volumes_Å3": {"Y": 15.1, "Mg": 6.2, "Au": 28.6, "In": 18.4}}, "ground_state": {"method": "r²SCAN", "program": "our DFT code", "energy_above_hull_meV_per_atom": 85, "magnetic_order": "none"}, "run_times": {"this_property": ["Our DFT code, r²SCAN single point with Bader charges (8 atoms, 578 k-points): 21 s on 4 vCPUs (AMD EPYC)."]}}